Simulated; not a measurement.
{"title": "H₂O breaking the last Si–Ge back bond of (*Ge)SiBr₃, on Ge(111), with one H on each top Ge atom", "sort": "cleavage of the last back bond", "process": "chemical etching, by neutral molecules or atoms in a vacuum, with no ions, light or solvent", "equation": "(*Ge)SiBr₃ + H₂O(g) → *GeH + SiBr₃(OH)(g)", "notation": "A star marks an atom that is bound to the rest of the solid, a dot a dangling bond, and (g) one molecule or atom in the gas.", "surface": "Ge(111), with one H on each top Ge atom. In place of one H, a further Si atom with Br, Br and Br was bound to the surface.", "molecules": ["H₂O, water"], "series": [{"series": "A molecule breaks one of a surface atom's bonds (the proton's relay: none; the surface: Ge(111), with one H on each top Ge atom; the site: 1; the bond: to *Ge (a back bond); the atom's end groups: Br₃; the atom's bonds to the solid: 1; the added atom: Si)", "what_changes": "the etchant", "here": "H₂O"}, {"series": "A molecule breaks one of a surface atom's bonds (the etchant: H₂O; the proton's relay: none; the surface: Ge(111), with one H on each top Ge atom; the site: 1; the bond: to *Ge (a back bond); the atom's bonds to the solid: 1; the added atom: Si)", "what_changes": "the atom's end groups", "here": "Br₃"}], "method": {"slab": "The slab was cut from the bulk crystal, with 3 bilayers and an H-capped back. The lowest bilayer and its H are held. For this record DFT relaxed all but the 27 held atoms of the slab's 75 (Ge₅₄SiH₁₇Br₃), in a periodic cell of 12.00 by 12.00 Å at 120° (1.25 nm²) that is 27.5 Å high. The cell's sides and the held atoms' places were set beforehand, with our DFT code, another plane-wave PAW code.", "dft": "Plane-wave PAW DFT in VASP 6.6.1, with a cutoff of 500 eV, a 2×2 mesh of k-points shifted from Γ by 0.5 and 0.5 of a step, Gaussian smearing of 0.01 eV and a dipole correction. Each gas is one molecule in a box, at the same cutoff. The PAW datasets are VASP's Br_GW, Ge_GW, Ge_d, H_GW, O_GW_new and Si, whose projectors are applied in real space on slabs. Of an element's two, the one with the d shell as valence is for its atoms in the bonds that the search named, those that leave, those bound to N, O or F before the step, and a gas's. Structures were converged on r²SCAN+rVV10's own forces, to 0.045 eV/Å unless a doubt says otherwise, by our optimiser, in which a learned potential only chooses the next point. Each energy is then a single point from a fresh start, with its total moment held at a whole number. Where a closed shell on a slab had orbitals that polarise easily, or a narrow gap, a start with opposed moments was tried too, and a triplet if that won, if the gap was narrow or, in r²SCAN+rVV10, if one atom had filled and empty levels close together. A molecule with a small gap was tried at other total moments. Other methods began from r²SCAN+rVV10's moments, and on a slab kept an open shell's total. The lowest state is given, and that search can miss a lower one. The values in HSE06-D3(BJ), rev-vdW-DF2 and RPBE are such single points on r²SCAN+rVV10's structures, and not those methods' own minima or saddles. RPBE has no dispersion term, so can put a state that dispersion binds, as it does a large adsorbed molecule, far too high. Short launches in RPBE start each run, seed its spins, and print the charges of r²SCAN+rVV10's orbitals, which they then hold still. Their energies and forces, of which VASP can warn, aren't used. HSE06's exact exchange is on VASP's coarser grid (PRECFOCK = Fast), which by an estimate puts about 1% of such cases off by 0.02 to 0.05 eV, or over 10% of a small value.", "search": "Paths were searched with the potential PET-MAD (PET-MAD-S 1.6, learned from r²SCAN without spin), with D3(BJ) added. From 1 choice of reacting atoms it relaxed 108 poses with the bonds half made, tried to climb from 14 of them to saddles, and drove the bonds from 10 other starts, and found 13 paths, repeats included. 4 of the lowest paths were then tried in DFT. The record gives one that runs downhill from the gas if there is one, and otherwise the lowest, preferring those without side reactions. Each saddle has a negative curvature in DFT, and was followed down on both sides. A lower path, or another reaction altogether, may exist. Any barrier between the gas and the path's start wasn't searched for in DFT. Beside those counts, a second search from 32 new starts, with another learned potential, offered DFT one further path. The lowest product was also sought by a second search, from new starts.", "clusters": "A value “on a cluster” is the slab's in HSE06-D3(BJ), plus the named method's less HSE06-D3(BJ)'s on H11Br3Ge4OSi, which is cut from each structure around the reacting atoms, with H on its 9 cut bonds. A gas is its own cluster. Those runs are PySCF's, all-electron and scalar-relativistic (X2C), with density fitting and no counterpoise correction. The functionals are in x2c-TZVPPall with added diffuse functions, and the VV10 and rVV10 terms are evaluated on densities that were converged without them. Whatever the cluster leaves out, such as most of a molecule's binding by dispersion, stays the hybrid's. As a test of the cut, the change from r²SCAN+rVV10 to HSE06-D3(BJ) in the barrier differs by 0.05 eV between cluster and slab, or 3% of that value. In six steps of deposition, ωB97M-V's values on a cluster lay a mean 0.07 eV (6%) from its values on the whole slab in our DFT code, mostly binding more, and 0.19 eV (25%) for one adsorption.", "zero_point_terms": "They are harmonic, from the vibrations of 11 atoms at and around the reacting bonds, with all the others held. DFT's are from central differences of 0.03 Å, which soften the turning of an X–H, so that a free H₂'s or HF's reads up to about 200i cm⁻¹. "}, "known_errors": ["Where 17 saddles from the same search were set against experiments, mostly for small molecules on silicon and metals, r²SCAN+rVV10's energy from the gas was off by 0.38 eV on average (70% of their mean size), and too low in 16. Against seven measured activation energies of eliminations from silanes, halodisilanes and germanes in the gas, r²SCAN+rVV10 with zero-point terms was off by 0.18 eV on average (8%), and missed our mark on the changes between like reactions (0.28 eV off, or about 100% of their mean size). On those molecules ωB97M-V (7%) and CCSD(T) (5%) met our marks. The highest step of one atom's removal didn't predict the measured activation energies of eight whole etches of Si and SiO₂, and missed our mark. Three of those, all by halogens or their atoms, had a stage for which no path to a stable product was found, and the other five were off by 0.8 eV on average (about 80%). These checks, and any counts of repeated searches, are from calculations in our DFT code, another code. The quickest 26 of 28 steps that were searched afresh in both codes had the same sort of outcome, though in one a search found only a part of the path. Their r²SCAN+rVV10 barriers and other energies differed by a mean 0.018 eV (under 2%), and by at most 0.05 eV but for two reaction energies (0.13 and 0.28 eV), whose searches probably found different products. The other 2 weren't compared.", "In a random 44 steps with a whole barrier, a harder search from another seed moved that by a mean 0.04 eV (3%), and lowered no highest saddle by over 0.05 eV, but in two it found only a barrier 0.3 or 0.5 eV (5 or 48%) higher. Of eight with a partial or stray path, it lowered one by 1.05 eV (75% of those barriers' mean). Of 11 with no barrier, it gave a saddle in one. ", "Energies are electronic ones, extrapolated to no smearing, with no zero-point, thermal or entropy terms and no spin–orbit coupling. They hold for this slab and coverage, and the slab's size wasn't varied for this case."], "reacting_bonds": {"mechanism_searched": "The reacting Si atom gains OH, and the Ge atom from which it parts gains H.", "site_and_mechanism": "directly", "bonds_to_form": ["Si72–O76", "Ge46–H77"], "bonds_to_break": ["O76–H77", "Si72–Ge46"]}, "outcome": "One saddle was found on the path.", "values": [{"quantity": "barrier", "definition": "The energy of the saddle less that of the path's start.", "eV": {"r²SCAN+rVV10": 1.65, "HSE06-D3(BJ)": 1.83, "rev-vdW-DF2": 1.57, "RPBE": 1.51, "ωB97M-V on a cluster": 1.86}, "agreement": "The slab's 3 methods with dispersion span 0.26 eV, or 16% of r²SCAN+rVV10's value.", "zero_point_term_to_add_eV": {"r²SCAN+rVV10": -0.02}}, {"quantity": "saddle's energy from the gas", "definition": "The energy of the saddle less that of the reactants apart. It's negative where the saddle lies below the gas's level.", "eV": {"r²SCAN+rVV10": 1.42, "HSE06-D3(BJ)": 1.63, "rev-vdW-DF2": 1.37, "RPBE": 1.58, "ωB97M-V on a cluster": 1.66}, "agreement": "The slab's 3 methods with dispersion agree on the sign, and span 0.26 eV, or 18% of r²SCAN+rVV10's value. RPBE, without dispersion, has the same sign as r²SCAN+rVV10.", "zero_point_term_to_add_eV": {"r²SCAN+rVV10": 0.01}}, {"quantity": "reverse barrier", "definition": "The energy of the saddle less that of the path's end.", "eV": {"r²SCAN+rVV10": 2.13, "HSE06-D3(BJ)": 2.05, "rev-vdW-DF2": 1.89, "RPBE": 2.29, "ωB97M-V on a cluster": 2.3}, "agreement": "The slab's 3 methods with dispersion span 0.24 eV, or 11% of r²SCAN+rVV10's value.", "zero_point_term_to_add_eV": {"r²SCAN+rVV10": 0.02}}, {"quantity": "largest rise", "definition": "Each method's own largest rise from one state to a later one, between the reactants and the products, among the states that it calculated. In r²SCAN+rVV10 it's from the path's start to the saddle.", "eV": {"r²SCAN+rVV10": 1.65, "HSE06-D3(BJ)": 1.83, "rev-vdW-DF2": 1.57, "RPBE": 1.58, "ωB97M-V on a cluster": 1.86}, "agreement": "The slab's 3 methods with dispersion span 0.26 eV, or 16% of r²SCAN+rVV10's value.", "zero_point_term_to_add_eV": {"r²SCAN+rVV10": -0.02}}, {"quantity": "adsorption energy", "definition": "The energy of the path's start less that of the reactants apart. It's negative where the gas binds, before it reacts. Only places near the reacting sites were searched.", "eV": {"r²SCAN+rVV10": -0.23, "HSE06-D3(BJ)": -0.21, "rev-vdW-DF2": -0.2, "RPBE": 0.07, "ωB97M-V on a cluster": -0.19}, "agreement": "The slab's 3 methods with dispersion agree on the sign, and span 0.03 eV, or 13% of r²SCAN+rVV10's value. RPBE, without dispersion, has the opposite sign to r²SCAN+rVV10.", "zero_point_term_to_add_eV": {"r²SCAN+rVV10": 0.03}}, {"quantity": "reaction energy", "definition": "The energy of the products apart less that of the reactants apart. It's negative where the step releases energy. The surface after was relaxed from this path's end, and may not be in its lowest form.", "eV": {"r²SCAN+rVV10": -0.38, "HSE06-D3(BJ)": 0.06, "rev-vdW-DF2": -0.17, "RPBE": -0.86, "ωB97M-V on a cluster": -0.2}, "agreement": "The slab's 3 methods with dispersion disagree on the sign, and span 0.44 eV, or 116% of r²SCAN+rVV10's value. RPBE, without dispersion, has the same sign as r²SCAN+rVV10.", "zero_point_term_to_add_eV": {"r²SCAN+rVV10": -0.02}}, {"quantity": "reaction energy before anything leaves", "definition": "The energy of the path's end less that of the reactants apart.", "eV": {"r²SCAN+rVV10": -0.7, "HSE06-D3(BJ)": -0.42, "rev-vdW-DF2": -0.52, "RPBE": -0.71, "ωB97M-V on a cluster": -0.64}, "agreement": "The slab's 3 methods with dispersion agree on the sign, and span 0.28 eV, or 40% of r²SCAN+rVV10's value. RPBE, without dispersion, has the same sign as r²SCAN+rVV10.", "zero_point_term_to_add_eV": {"r²SCAN+rVV10": -0.01}}, {"quantity": "desorption energy of what leaves", "definition": "The energy of the products apart less that of the path's end. It includes the surface's relaxation afterwards, and no barrier to it was searched for.", "eV": {"r²SCAN+rVV10": 0.32, "HSE06-D3(BJ)": 0.48, "rev-vdW-DF2": 0.35, "RPBE": -0.15, "ωB97M-V on a cluster": 0.44}, "agreement": "The slab's 3 methods with dispersion agree on the sign, and span 0.16 eV, or 50% of r²SCAN+rVV10's value. RPBE, without dispersion, has the opposite sign to r²SCAN+rVV10.", "zero_point_term_to_add_eV": {"r²SCAN+rVV10": -0.01}}], "rate_constants": {"about": "log₁₀ of rates in s⁻¹ over one saddle at one site, by harmonic transition-state theory. Each takes its method's energies, and r²SCAN+rVV10's quantum vibrations of the atoms that the zero-point terms cover, with those under 50 cm⁻¹ raised to that. The spread is that of the methods with dispersion. It isn't the whole error, since tunnelling, other paths, anharmonic motion and the other atoms' entropy are left out. None is given where a barrier is too low for the theory, or from a molecule that the method binds by under 3kT. They haven't been checked against measurements, and aren't rates of growth or etching.", "tables": [{"of": "From the gas over the saddle. It's for a free site and an ideal gas at 1 Torr, and holds while adsorbed molecules mostly desorb again. None is given where they would mostly fill the site.", "rates": [{"celsius": 25, "log10_per_second": {"r²SCAN+rVV10": -22.0, "HSE06-D3(BJ)": -25.4, "rev-vdW-DF2": -21.1, "RPBE": -24.7, "ωB97M-V on a cluster": -26.0}, "spread_in_decades": 4.9}, {"celsius": 250, "log10_per_second": {"r²SCAN+rVV10": -11.8, "HSE06-D3(BJ)": -13.7, "rev-vdW-DF2": -11.3, "RPBE": -13.3, "ωB97M-V on a cluster": -14.1}, "spread_in_decades": 2.8}, {"celsius": 600, "log10_per_second": {"r²SCAN+rVV10": -6.2, "HSE06-D3(BJ)": -7.4, "rev-vdW-DF2": -5.9, "RPBE": -7.1, "ωB97M-V on a cluster": -7.6}, "spread_in_decades": 1.7}]}, {"of": "From the path's start over the saddle. The molecule can desorb instead, so this doesn't rank gases by how readily they react.", "rates": [{"celsius": 25, "log10_per_second": {"r²SCAN+rVV10": -17.0, "HSE06-D3(BJ)": -20.0, "rev-vdW-DF2": -15.6, "RPBE": null, "ωB97M-V on a cluster": -20.4}, "spread_in_decades": 4.8}, {"celsius": 250, "log10_per_second": {"r²SCAN+rVV10": -5.6, "HSE06-D3(BJ)": -7.3, "rev-vdW-DF2": -4.8, "RPBE": null, "ωB97M-V on a cluster": -7.5}, "spread_in_decades": 2.7}]}, {"of": "Backwards from the path's end over the saddle. The molecule can desorb instead, so this doesn't rank gases by how readily they react.", "rates": [{"celsius": 25, "log10_per_second": {"r²SCAN+rVV10": -23.8, "HSE06-D3(BJ)": -22.4, "rev-vdW-DF2": -19.8, "RPBE": null, "ωB97M-V on a cluster": -26.7}, "spread_in_decades": 6.9}, {"celsius": 250, "log10_per_second": {"r²SCAN+rVV10": -8.2, "HSE06-D3(BJ)": -7.4, "rev-vdW-DF2": -5.9, "RPBE": null, "ωB97M-V on a cluster": -9.9}, "spread_in_decades": 4.0}, {"celsius": 600, "log10_per_second": {"r²SCAN+rVV10": 0.1, "HSE06-D3(BJ)": 0.5, "rev-vdW-DF2": 1.4, "RPBE": null, "ωB97M-V on a cluster": -1.0}, "spread_in_decades": 2.4}]}]}, "notes": ["A separate search over sites and conformers found no product of this equation alone that lies more than 0.05 eV below this path's."], "states": {"about": "All of these are r²SCAN+rVV10's, unless a key names another method. An atom's number is its place in the cell, and a bonded neighbour is any atom within about 1.3 times the sum of the covalent radii, which at a saddle can be a mere contact. Energies count from the surface before the step, with any arriving gas far away. An imaginary wavenumber is from DFT's curvature along a direction that the optimiser's model gave, so its size is roughly a lower limit. Stiff vibrations are the harmonic ones above 1300 cm⁻¹, of the atoms around the reacting bonds alone. A slab's gap and edges are those of the whole thin slab at its k-points, surface states and underside included, so they aren't the material's own. Those points omit Γ, so they can overstate even the slab's gap, and serve only to compare states. Where a molecule has no bound empty level, its LUMO is a state of its box. The dipole is the whole cell's, and is positive where its positive end is on top. Bader's charges are left out where their basins were doubtful, and on a slab with covalent bonds between like atoms, where their signs can mislead. Hirshfeld's are on another scale, and are usually several times smaller. ", "in_order": [{"state": "the surface before the step", "is": "a minimum", "lengths_Å": {"Si72–Ge46": 2.39}, "bonded_neighbours_Å": {"Ge46": "Si72 2.39, Ge39 2.45, Ge40 2.45, Ge37 2.45", "Si72": "Br75 2.22, Br73 2.22, Br74 2.22, Ge46 2.39"}, "hirshfeld_charges_e": {"Ge46": -0.01, "Si72": 0.21}, "gap_eV": {"r²SCAN+rVV10": 1.49, "HSE06-D3(BJ)": 1.82}, "band_edges_from_the_vacuum_eV": {"r²SCAN+rVV10": {"highest_filled": -4.95, "lowest_empty": -3.46}, "HSE06-D3(BJ)": {"highest_filled": -5.15, "lowest_empty": -3.33}}, "dipole_e_Å": -0.18}, {"state": "the arriving gas", "is": "a molecule of H₂O", "lengths_Å": {"O76–H77": 0.96}, "stiff_vibrations_per_cm": [1629, 3778, 3882], "bonded_neighbours_Å": {"O76": "H77 0.96, H78 0.96", "H77": "O76 0.96"}, "hirshfeld_charges_e": {"O76": -0.31, "H77": 0.15}, "homo_lumo_gap_eV": {"r²SCAN+rVV10": 7.19, "HSE06-D3(BJ)": 7.95}}, {"state": "the path's start", "is": "a minimum", "energy_eV": -0.23, "lengths_Å": {"Si72–O76": 4.42, "Ge46–H77": 5.25, "O76–H77": 0.96, "Si72–Ge46": 2.39}, "stiff_vibrations_per_cm": [1628, 3734, 3837], "bonded_neighbours_Å": {"Ge46": "Si72 2.39, Ge37 2.45, Ge39 2.45, Ge40 2.45", "Si72": "Br73 2.22, Br75 2.23, Br74 2.23, Ge46 2.39", "O76": "H77 0.96, H78 0.97", "H77": "O76 0.96"}, "hirshfeld_charges_e": {"Ge46": -0.01, "Si72": 0.21, "O76": -0.28, "H77": 0.13}, "gap_eV": {"r²SCAN+rVV10": 1.49, "HSE06-D3(BJ)": 1.82}, "dipole_e_Å": -0.11}, {"state": "the saddle", "is": "a saddle", "energy_eV": 1.42, "lengths_Å": {"Si72–O76": 1.78, "Ge46–H77": 2.08, "O76–H77": 1.05, "Si72–Ge46": 3.2}, "angles_deg": {"H77–O76–Si72": 102, "Ge46–Si72–O76": 67, "O76–H77–Ge46": 146, "Si72–Ge46–H77": 44}, "imaginary_wavenumber_per_cm": 246, "stiff_vibrations_per_cm": [2339, 3484], "bonded_neighbours_Å": {"Ge46": "Ge40 2.46, Ge39 2.46, Ge37 2.50", "Si72": "O76 1.78, Br73 2.19, Br75 2.19, Br74 2.24", "O76": "H78 0.98, H77 1.05, Si72 1.78", "H77": "O76 1.05"}, "hirshfeld_charges_e": {"Ge46": -0.08, "Si72": 0.33, "O76": -0.13, "H77": 0.09}, "gap_eV": {"r²SCAN+rVV10": 1.44, "HSE06-D3(BJ)": 1.79}, "dipole_e_Å": 0.21}, {"state": "the path's end", "is": "a minimum", "energy_eV": -0.7, "lengths_Å": {"Si72–O76": 1.62, "Ge46–H77": 1.53, "O76–H77": 2.82, "Si72–Ge46": 4.46}, "stiff_vibrations_per_cm": [2114, 3752], "bonded_neighbours_Å": {"Ge46": "H77 1.53, Ge40 2.43, Ge39 2.43, Ge37 2.44", "Si72": "O76 1.62, Br73 2.19, Br74 2.20, Br75 2.21", "O76": "H78 0.97, Si72 1.62", "H77": "Ge46 1.53"}, "hirshfeld_charges_e": {"Ge46": 0.04, "Si72": 0.35, "O76": -0.28, "H77": -0.08}, "gap_eV": {"r²SCAN+rVV10": 1.48, "HSE06-D3(BJ)": 1.82}, "dipole_e_Å": -0.1}, {"state": "the surface after the step", "is": "a minimum", "lengths_Å": {"Ge46–H77": 1.54}, "stiff_vibrations_per_cm": [2037], "bonded_neighbours_Å": {"Ge46": "H77 1.54, Ge39 2.44, Ge40 2.44, Ge37 2.44", "H77": "Ge46 1.54"}, "hirshfeld_charges_e": {"Ge46": 0.05, "H77": -0.06}, "gap_eV": {"r²SCAN+rVV10": 1.49, "HSE06-D3(BJ)": 1.82}, "band_edges_from_the_vacuum_eV": {"r²SCAN+rVV10": {"highest_filled": -4.69, "lowest_empty": -3.2}, "HSE06-D3(BJ)": {"highest_filled": -4.88, "lowest_empty": -3.06}}, "dipole_e_Å": 0.0}, {"state": "the leaving gas", "is": "a molecule of SiHOBr₃", "lengths_Å": {"Si72–O76": 1.62}, "stiff_vibrations_per_cm": [3822], "bonded_neighbours_Å": {"Si72": "O76 1.62, Br73 2.18, Br75 2.20, Br74 2.20", "O76": "H78 0.96, Si72 1.62"}, "hirshfeld_charges_e": {"Si72": 0.35, "O76": -0.29}, "homo_lumo_gap_eV": {"r²SCAN+rVV10": 5.86, "HSE06-D3(BJ)": 6.54}}]}, "structures": {"about": "Positions in Å of the reacting groups and the atoms that hold them, with the vacuum along +z. The minima and saddles are r²SCAN+rVV10's. The slab is periodic in its plane, so two bonded atoms may be printed a cell apart.", "the path's start": "Ge37 1.98 8.10 14.12; Ge39 4.00 4.60 14.10; Ge40 6.02 8.09 14.10; Ge46 4.00 6.93 14.86; Si72 4.00 6.92 17.25; Br73 5.80 5.94 18.10; Br74 3.96 8.99 18.10; Br75 2.23 5.88 18.10; O76 0.22 9.16 17.74; H77 0.04 8.26 18.04; H78 1.15 9.30 17.97", "the saddle": "Ge37 2.09 8.04 14.04; Ge39 4.01 4.67 14.12; Ge40 5.96 8.07 14.12; Ge46 4.04 6.91 15.12; Si72 3.79 6.90 18.31; Br73 5.56 8.19 18.34; Br74 2.91 7.14 20.36; Br75 4.09 4.73 18.17; O76 2.38 7.63 17.52; H77 2.61 7.50 16.51; H78 1.46 7.40 17.76", "the path's end": "Ge37 2.00 8.09 14.07; Ge39 4.00 4.62 14.05; Ge40 6.00 8.09 14.05; Ge46 4.01 6.92 14.81; Si72 3.16 7.30 19.17; Br73 5.02 8.43 18.93; Br74 2.43 7.51 21.24; Br75 3.49 5.15 18.79; O76 2.11 7.93 18.11; H77 4.06 6.91 16.35; H78 1.29 7.47 17.93"}, "run_times": ["relaxations with the learned potential PET-MAD and D3(BJ) (75 atoms): 55 s on 8 vCPUs (AMD EPYC).", "search for the step's paths with the learned potential PET-MAD and D3(BJ) (78 atoms): 3,005 s on 16 vCPUs (AMD EPYC).", "starts for a second search with the learned potential PET-MAD and D3(BJ) (78 atoms): 279 s on 8 vCPUs (AMD EPYC).", "searches for saddles and their ends with a learned potential, and not DFT (78 atoms): 61 s on one shared H100.", "single points on a second search's paths with the learned potential PET-MAD and D3(BJ) (78 atoms): 46 s on 4 vCPUs (AMD EPYC).", "search for the lowest product with the learned potential PET-MAD and D3(BJ) (78 atoms): 96 s on 16 vCPUs (Intel Xeon).", "first guesses at the step's saddles with the learned potential PET-MAD and D3(BJ) (78 atoms): 240 s on 16 vCPUs (AMD EPYC).", "relaxations with a learned potential, and not DFT (72 atoms): 18 s on one shared H100.", "checks of the proposed structures with the learned potential PET-MAD and D3(BJ) (78 atoms): 41 s on 8 vCPUs (AMD EPYC).", "single points of a molecule or a capped cluster in HSE06-D3(BJ), ωB97M-V, r²SCAN+rVV10, in a triple-zeta basis, in PySCF, 4 runs (17 to 20 atoms): 187 to 213 s each on 16 vCPUs (AMD EPYC, Intel Xeon).", "single points of a molecule or a capped cluster in HSE06-D3(BJ), ωB97M-V, r²SCAN+rVV10, in a triple-zeta basis, in PySCF, 3 runs (3 to 14 atoms): 12 to 74 s each on 8 vCPUs (AMD EPYC, Intel Xeon)."]}